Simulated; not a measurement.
{"formula": "Ag2HgI4", "space_group": "P-42m", "property": "band gap", "method": {"name": "HSE06, without phonons or spin–orbit coupling, but for the values that name the coupling", "program": "dft", "known_error": "In our tests on 80 compounds of Cu or Ag, HSE06 missed the measured gap by 0.35 eV on average, and was usually too narrow."}, "notes": ["The change that spin–orbit coupling makes to the gap is from HSE06 made self-consistent with it."], "structure": {"cell": {"a": 6.369, "c": 6.322}, "sites": [["Ag", "2e", 0.5, 0, 0], ["Hg", "1b", 0.5, 0.5, 0.5], ["I", "4n", 0.2319, 0.2319, 0.2668]], "relaxed_in": "r²SCAN+rVV10", "starting_structure": "a calculated one from the Materials Project"}, "values": {"band_gap_eV": 2.03, "gap_type": "direct", "valence_top_at": "Γ", "conduction_bottom_at": "Γ", "least_direct_gap_eV": 2.03, "band_gap_with_spin_orbit_eV": 1.74, "least_direct_gap_with_spin_orbit_eV": 1.74}, "measured": ["Measured on Ag2HgI4 (I-4): band gap 2.45 eV (nanostructure, diffuse reflectance)."], "ground_state": {"method": "r²SCAN+rVV10", "program": "dft", "energy_above_hull_meV_per_atom": 9, "band_gap_eV": 1.36, "band_gap_with_spin_orbit_eV": 1.14, "magnetic_order": "none"}, "run_times": {"this_property": ["HSE06 single point with band energies (7 atoms, 54 k-points, bands at 3 k-points): 30 s on 16 vCPUs (AMD EPYC).", "HSE06 single point (7 atoms, 3×3×3 k-mesh): 11 s on 16 vCPUs (AMD EPYC).", "HSE06+SOC single point (7 atoms, 3×3×3 k-mesh): 62 s on 16 vCPUs (AMD EPYC).", "Together these used 27 vCPU-minutes."]}}